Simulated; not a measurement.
{"title": "SiH₃* → SiH₃(g), at a surface Si atom on otherwise H-covered 4H-SiC(0001)", "sort": "desorption of a radical", "process": "epitaxy on 4H-SiC from the vapour, or its doping, pretreatment or contamination", "equation": "SiH₃* → SiH₃(g)", "surface": "H-covered 4H-SiC(0001): the face that ends in Si. Each dangling bond bears H, except at the reacting site. The site is two neighbouring top atoms (Si and Si), of which the first bears SiH₃ and the second H. The step takes place at the first of those two atoms. In the equation, * marks a group on the surface.", "series": [{"series": "desorption of a radical, as the reaction changes (crystal: 4H-SiC; face: (0001); cover of the other sites: H; other atom's group: H; at a surface Si atom)", "what_changes": "the reaction", "here": "SiH₃* → SiH₃(g)"}, {"series": "desorption of a radical, as the face changes (reaction: SiH₃* → SiH₃(g); crystal: 4H-SiC; cover of the other sites: H; other atom's group: H)", "what_changes": "the face", "here": "(0001), at a surface Si atom"}], "method": {"slab": "The slab has 8 atomic layers, and was built at the bulk's r²SCAN+rVV10 lattice constants. Its lowest two layers are held, as is the underside's ending of H. The top's reconstruction and cover were chosen, and weren't tested against others. For this record DFT relaxed all but the 36 held atoms of the slab's 123 (Si₄₉C₄₈H₂₆), in a periodic cell of 10.65 by 10.65 Å at 120° (0.98 nm²) that is 25 Å high.", "dft": "Plane-wave PAW DFT in our DFT code, with a cutoff of 510 eV (around which the plane waves fade out), a 2×2 mesh of k-points shifted from Γ by 0.5 and 0.5 of a step, Gaussian smearing of 0.02 eV and a dipole correction. Each gas is one molecule in a box, at the same cutoff. Structures were converged on r²SCAN+rVV10's own forces, to 0.03 eV/Å unless a doubt says otherwise, by our optimiser, in which a learned potential only chooses the next point. Each energy is then a single point with a search for lower electronic states, magnetic ones included. The values in HSE06-D3(BJ), rev-vdW-DF2, RPBE and ωB97M-V are such single points on r²SCAN+rVV10's structures, and not those methods' own minima or saddles. RPBE has no dispersion term, so can put a state that dispersion binds, as it does a large adsorbed molecule, far too high.", "search": "Where a state's sites or forms were searched, that was done with the potential PET-MAD (PET-MAD-S 1.6, learned from r²SCAN without spin), with D3(BJ) added. DFT relaxed the lowest few, and its lowest is given, passing over any that were seen to have split or swapped atoms. A lower form may exist."}, "known_errors": ["Too few measurements were found to check this sort of step. Against the measured barrier to methyl's desorption from GaAs(001), whose face and coverage needn't be ours, r²SCAN+rVV10 was 0.37 eV too low (19% of its size). On the same structures the error was 0.26 eV (13%) in HSE06-D3(BJ), 0.36 eV (18%) in rev-vdW-DF2, 0.74 eV (38%) in RPBE.", "On our structures, mostly of non-metals, VASP's single points repeated 133 of r²SCAN+rVV10's barriers to 0.008 eV on average (1% of their mean size), and 159 reaction energies to 0.012 eV (1%). A finer k-mesh moved such values by under 0.01 eV on average (under 1%), and by 0.17 eV at most.", "Energies are electronic ones, extrapolated to no smearing, with no zero-point, thermal or entropy terms and no spin–orbit coupling. They hold for this slab and coverage, and the slab's size wasn't varied for this case."], "values": [{"quantity": "desorption energy", "definition": "The energy that it takes to break the Si–Si bond and carry the radical to the gas, with the surface relaxed before and after. No path between the two was calculated.", "eV": {"r²SCAN+rVV10": 3.06, "HSE06-D3(BJ)": 3.39, "rev-vdW-DF2": 3.11, "RPBE": 2.52, "ωB97M-V": 3.47}, "agreement": "The slab's 4 methods with dispersion agree on the sign, and span 0.41 eV, or 13% of r²SCAN+rVV10's value. RPBE, without dispersion, has the same sign as r²SCAN+rVV10."}], "states": {"about": "All of these are r²SCAN+rVV10's, unless a key names another method. An atom's number is its place in the cell, and a bonded neighbour is any atom within about 1.3 times the sum of the covalent radii, which at a saddle can be a mere contact. Atoms' moments are Hirshfeld's. A slab's gap and edges are those of the whole thin slab at its k-points, surface states and underside included, so they aren't the material's own. Those points omit Γ, so they can overstate even the slab's gap, and serve only to compare states. Where a molecule has no bound empty level, its LUMO is a state of its box. The dipole is the whole cell's, and is positive where its positive end is on top.", "each": [{"state": "the surface before", "formula": "Si₄₉C₄₈H₂₆", "forms_relaxed_by_dft": 2, "bonded_neighbours_Å": {"Si5": "C18 1.90, C19 1.90, C15 1.90, Si120 2.39", "Si120": "H121 1.48, H123 1.48, H122 1.48, Si5 2.39"}, "bader_charges_e": {"Si5": 2.13, "Si120": 2.06}, "gap_eV": {"r²SCAN+rVV10": 3.13, "HSE06-D3(BJ)": 3.74}, "band_edges_from_the_vacuum_eV": {"r²SCAN+rVV10": {"highest_filled": -6.16, "lowest_empty": -3.03}, "HSE06-D3(BJ)": {"highest_filled": -6.54, "lowest_empty": -2.81}}, "dipole_e_Å": -0.98, "positions_Å": "Si5 1.78 3.08 15.30; C15 0.89 1.54 14.64; C18 3.55 3.08 14.64; C19 0.89 4.61 14.64; Si120 1.78 3.08 17.69; H121 2.53 4.24 18.22; H122 0.39 3.15 18.21; H123 2.40 1.84 18.22"}, {"state": "the surface after", "formula": "Si₄₈C₄₈H₂₃", "forms_relaxed_by_dft": 2, "bonded_neighbours_Å": {"Si5": "C18 1.88, C19 1.88, C15 1.88"}, "bader_charges_e": {"Si5": 2.16}, "moments_muB": {"cell": 1.0, "Si5": 0.59}, "gap_eV": {"r²SCAN+rVV10": 1.76, "HSE06-D3(BJ)": 2.19}, "band_edges_from_the_vacuum_eV": {"r²SCAN+rVV10": {"highest_filled": -5.33, "lowest_empty": -3.57}, "HSE06-D3(BJ)": {"highest_filled": -5.57, "lowest_empty": -3.38}}, "dipole_e_Å": -1.0, "positions_Å": "Si5 1.78 3.07 15.22; C15 0.88 1.53 14.63; C18 3.56 3.07 14.63; C19 0.88 4.62 14.63"}, {"state": "SiH₃ in the gas", "formula": "SiH₃", "bonded_neighbours_Å": {"Si1": "H4 1.48, H2 1.48, H3 1.48"}, "bader_charges_e": {"Si1": 2.07}, "moments_muB": {"molecule": 1.0, "Si1": 0.86}, "homo_lumo_gap_eV": {"r²SCAN+rVV10": 2.72, "HSE06-D3(BJ)": 3.07}}]}, "run_times": ["relaxations with the learned potential PET-MAD and D3(BJ), 2 runs (119 to 123 atoms): 23 to 28 s each on 8 vCPUs (Intel Xeon).", "r²SCAN+rVV10 relaxation in our DFT code, with the learned potential PET-MAD choosing the steps, 4 runs (119 to 123 atoms): 56 to 149 s each on 16 vCPUs (AMD EPYC, Intel Xeon).", "r²SCAN+rVV10 single point in our DFT code, with a search for lower electronic states, 4 runs (119 to 123 atoms): 60 to 103 s each on 16 vCPUs (AMD EPYC, Intel Xeon).", "rev-vdW-DF2 single point in our DFT code, with a search for lower electronic states, 2 runs (119 to 123 atoms): 53 to 204 s each on 16 vCPUs (AMD EPYC, Intel Xeon).", "RPBE single point in our DFT code, with a search for lower electronic states, 2 runs (119 to 123 atoms): 55 to 67 s each on 16 vCPUs (AMD EPYC, Intel Xeon).", "HSE06-D3(BJ) single point in our DFT code, with a search for lower electronic states (123 atoms): 273 s on 16 vCPUs (AMD EPYC).", "ωB97M-V single point in our DFT code, with a search for lower electronic states (123 atoms): 1,296 s on 16 vCPUs (AMD EPYC).", "HSE06-D3(BJ) single point in our DFT code, with a search for lower electronic states (119 atoms): 13 s on one H200.", "ωB97M-V single point in our DFT code, with a search for lower electronic states (119 atoms): 38 s on one H200.", "r²SCAN+rVV10 relaxation of a molecule in our DFT code, with the learned potential PET-MAD choosing the steps (4 atoms): 36 s on 8 vCPUs (AMD EPYC).", "r²SCAN+rVV10 single point of a molecule in our DFT code, with a search for lower electronic states (4 atoms): 18 s on 8 vCPUs (AMD EPYC).", "rev-vdW-DF2 single point of a molecule in our DFT code, with a search for lower electronic states (4 atoms): 13 s on 8 vCPUs (AMD EPYC).", "RPBE single point of a molecule in our DFT code, with a search for lower electronic states (4 atoms): 8 s on 8 vCPUs (AMD EPYC).", "HSE06-D3(BJ) single point of a molecule in our DFT code, with a search for lower electronic states (4 atoms): 10 s on 8 vCPUs (AMD EPYC).", "ωB97M-V single point of a molecule in our DFT code, with a search for lower electronic states (4 atoms): 64 s on 8 vCPUs (AMD EPYC)."]}